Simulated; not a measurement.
{"formula": "CsCuF6", "space_group": "R-3m", "property": "refractive index and optical absorption", "method": {"name": "r²SCAN by independent particles, moved to HSE06's gap, without excitons, local fields, phonons or spin–orbit coupling", "program": "dft"}, "notes": ["The onsets share the error of HSE06's gap. In our one test on a compound with trivalent Cu, Ag or Au, the mixed-valent AgO, HSE06's gap was a few tenths of an eV narrower than the measured one, though it often overstates other metals' gaps between d levels.", "The remaining notes are on the crystal's structure and ground state.", "In our tests on oxides and fluorides of Cu or Ag that is beyond divalent, the gap in r²SCAN was typically 45 to 65% narrower than HSE06's, which may itself be too wide."], "caution": "Some of these results are doubtful; see the notes after them.", "structure": {"cell": {"a": 7.752, "c": 7.795}, "sites": [["Cs", "3a", 0, 0, 0], ["Cu", "3b", 0, 0, 0.5], ["F", "18h", 0.1066, 0.8934, 0.6314]], "relaxed_in": "r²SCAN", "starting_structure": "a calculated one from the Alexandria database"}, "values": {"refractive_index_at_long_wavelengths": 1.85, "electronic_permittivity": 3.41, "refractive_index_at_589_nm": 1.99, "refractive_index_at_589_nm_by_polarisation": {"across c": 2.01, "along c": 1.94}, "birefringence_at_long_wavelengths": 0.05, "birefringence_at_589_nm": 0.069, "abbe_number": 6.6, "onset_of_direct_absorption_at_1_per_μm_eV": 2.91, "onset_above_band_gap_eV": 0.24, "onset_of_direct_absorption_at_10_per_μm_eV": 3.07, "direct_absorption_at_589_nm_per_μm": 0, "efficiency_of_an_ideal_solar_cell_0.5_μm_thick_by_direct_absorption_percent": 5.0}, "ground_state": {"method": "r²SCAN", "program": "dft", "energy_above_hull_meV_per_atom": 35, "magnetic_order": "none"}, "notes_on_the_results": {"notes": ["The shift to HSE06's gap, of 1.57 eV, is probably set by d or f levels. It would then be false for the other transitions, and this spectrum far from the real one.", "Every transition is moved up by 1.57 eV, which makes the least direct gap 2.76 eV, as in HSE06. The band gap in HSE06 is 2.68 eV, and without phonons nothing is absorbed between the two.", "The transition across r²SCAN's least direct gap, at Γ, is forbidden or nearly so: its Kane energy 2|p|²/m is under 0.01 eV. The first transition at that point whose mean Kane energy is 1 eV or more lies 2.62 eV higher.", "The polarisations' onsets lie close together: their spread, from where one reaches 1 per μm to where all do, is 0.01 eV.", "Up to 10 eV, the mean ε₂, smoothed by 0.1 eV, has peaks of 0.87 at 3.1 eV, 6.0 at 3.6 eV, 14 at 5.5 eV and 0.63 at 6.5 eV.", "Sunlight (AM1.5G) offers 4.2 mA/cm² above the band gap of 2.68 eV, of which a film 500 nm thick on a mirror, with no reflection at its front, absorbs 2.3 by direct transitions. With only the radiative loss of a perfect absorber with that gap, a film's efficiency would be 5.0%. That is as uncertain as the absorption near the edge.", "The shift exceeds the gap that it corrects, so the strength of the absorption near the edge is uncertain.", "If this gap lies between the filled and the empty d levels of Cu, HSE06 may overstate it, since in pyrite it sets such levels over 1 eV farther apart than GW does (Zhang and Jiang, 2021, Front. Chem. 9, 747972). The onsets would then be too high, and the index too low.", "In hindsight, the test on AgO probably shows no error of HSE06's.", "The remaining notes are on the crystal's structure and ground state.", "Another structure of this formula, one from Alexandria in space group R-3m too but with its atoms arranged differently, lies 10 meV per atom below the crystal."], "on_the_method": {"known_error": "In our test on pyrite, in which so large a shift was set by d levels, this method put the edge of absorption over 1 eV too high."}}, "run_times": {"this_property": ["HSE06 single point (8 atoms, 128 k-points): 12 s on 16 vCPUs (Intel Xeon).", "r²SCAN single point with independent-particle optics (8 atoms, 128 k-points, 63 bands, k·p interpolation between the k-points): 16 s on 4 vCPUs (Intel Xeon).", "r²SCAN single point with independent-particle optics (8 atoms, 128 k-points, 1 k-point for the optics, 12 empty bands): 7 s on 4 vCPUs (Intel Xeon).", "Together these used 4.7 vCPU-minutes."]}}